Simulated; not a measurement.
{"formula": "Ti4CN3", "space_group": "R-3m", "property": "Bader charges", "method": {"name": "r²SCAN, with Bader's analysis of the density", "program": "our DFT code", "known_error": "In our tests on over 100 crystals, our DFT code's and VASP's mean charges of an element differed by 0.01 e in the median, and by about 0.3 e at most, in perchlorates, where our DFT code's match a calculation with all the electrons."}, "notes": ["A Bader charge is not an oxidation state: in a salt it's usually smaller, and in an alloy it also counts how the atoms share the space.", "Our own script averages the atoms' charges, and gives any maximum of the density on a bond between two like atoms of a non-metal or metalloid to those atoms.", "Electrons between the atoms, as in an electride, count as an atom's unless the density has a maximum there."], "structure": {"cell": {"a": 3.008, "c": 29.523}, "sites": [["Ti", "6c", 0, 0, 0.1257], ["Ti", "6c", 0, 0, 0.3748], ["C", "3a", 0, 0, 0], ["N", "3b", 0, 0, 0.5], ["N", "6c", 0, 0, 0.2488]], "relaxed_in": "r²SCAN", "starting_structure": "a calculated one from the Materials Project"}, "values": {"mean_charges_e": {"Ti": 1.84, "C": -1.91, "N": -1.81}, "mean_basin_volumes_Å3": {"Ti": 7.7, "C": 12.1, "N": 11.4}}, "ground_state": {"method": "r²SCAN", "program": "our DFT code", "energy_above_hull_meV_per_atom": 11, "magnetic_order": "none"}, "run_times": {"this_property": ["Our DFT code, r²SCAN single point with Bader charges (8 atoms, 1,024 k-points): 8 s on 4 vCPUs (AMD EPYC)."]}}